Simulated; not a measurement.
{"formula": "Ba4GeP4", "space_group": "P-43n", "property": "band gap", "method": {"name": "HSE06, without phonons or spin–orbit coupling, but for the values that name the coupling", "program": "dft", "known_error": "In our tests on 150 semiconductors to which it gave 1 to 4 eV, HSE06 missed the measured gap by 0.3 eV on average, and was up to about 1 eV too narrow in ionic ones."}, "notes": ["HSE06's band edges were sought on its k-mesh, at points where the ground state's bands lie at or near their edges, and where its own levels pointed to a narrower gap. So a place that symmetry doesn't fix is usually taken from those bands, and is only rough.", "Coordinates of k are in the reciprocal axes of the conventional cell."], "structure": {"cell": {"a": 13.096}, "sites": [["Ba", "8e", 0.1451, 0.1451, 0.1451], ["Ba", "24i", 0.0949, 0.3549, 0.8675], ["Ge", "2a", 0, 0, 0], ["Ge", "6c", 0.25, 0.5, 0], ["P", "8e", 0.3956, 0.3956, 0.3956], ["P", "24i", 0.1035, 0.3489, 0.6119]], "relaxed_in": "r²SCAN+rVV10", "starting_structure": "a calculated one from the Materials Project"}, "values": {"band_gap_eV": 1.67, "gap_type": "indirect, but nearly direct", "valence_top_at": "near k = (0.33, 0, 0)", "conduction_bottom_at": "Γ", "least_direct_gap_eV": 1.68, "least_direct_gap_at": "Γ", "band_gap_with_spin_orbit_eV": 1.65}, "ground_state": {"method": "r²SCAN+rVV10", "program": "dft", "energy_above_hull_meV_per_atom": 0, "band_gap_eV": 1.24, "magnetic_order": "none"}, "notes_on_the_results": {"notes": ["At their nearest, the two edges' k-points lie 0.16 Å⁻¹ apart.", "The gap with spin–orbit coupling is HSE06's, less the 0.02 eV that the coupling takes from the gap in r²SCAN on this structure."]}, "run_times": {"this_property": ["HSE06 single point with band energies (72 atoms, 4 k-points, bands at 2 k-points): 2.4 min on 32 vCPUs (AMD EPYC).", "r²SCAN single point (72 atoms, 4 k-points): 43 s on 4 vCPUs (AMD EPYC).", "r²SCAN single point (72 atoms, 3×3×3 k-mesh): 35 s on 16 vCPUs (AMD EPYC).", "r²SCAN single point with band energies, 2 runs (72 atoms, 4 k-points): 38 s (bands at 7 k-points) and 3.6 min (bands at 15 k-points) on 16 vCPUs.", "r²SCAN+SOC single point with band energies (72 atoms, 4 k-points, with a search for the band edges over many further k-points): 14 min on 16 vCPUs (AMD EPYC).", "Together these used 6.4 vCPU-hours.", "Of these, the runs added for a study of the band edges with spin–orbit coupling (methods run: r²SCAN, r²SCAN+SOC) used 5.1 vCPU-hours.", "A calculation may also rest on runs that weren't added for it."]}}